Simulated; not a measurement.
{"formula": "C9H11FN2O5", "space_group": "P2_1", "property": "relaxed structure and formation energy", "method": {"name": "r²SCAN+rVV10", "program": "dft", "known_error": "On molecular and organic crystals with hydrogen in our tests, none with a Hubbard U, it put 14 formation energies 0.1 eV per atom below their measured enthalpies, and made volumes 5% too small, on average. Its competing phases and elements may have used any of our builds. Put on one zero, their energies agreed within 0.13 meV per atom in nine of ten, but about one magnetic run in fifty ended in another state."}, "notes": ["The hull is built from a list of measured and predicted phases of these elements, in the same method. Most of those were relaxed by a learned potential and then loosely by DFT, which in a few left the potential's cell as it was.", "The formation energy leaves out zero-point energy, which matters with so much hydrogen, and in our tests those of compounds rich in N–H bonds lay 0.06 to 0.19 eV per atom below their measured enthalpies.", "The cohesive energy is relative to free atoms, and not to free molecules.", "An organic compound can lie far above the hull and still keep, since its bonds change only over high barriers.", "The groups are judged by their atoms' distances, and leave out bonds to metals.", "A label such as C1 counts that element's sites, in the structure's order.", "The formation energy is relative to graphite, H₂ molecules, O₂ molecules, N₂ molecules and F₂ molecules.", "Our list of phases has no other structure of this formula, so none was compared.", "In a crystal of molecules, the gap in r²SCAN+rVV10 was typically 35 to 45% narrower than by G₀W₀ in our tests."], "structure": {"cell": {"a": 6.193, "b": 7.239, "c": 10.771, "beta": 93.34}, "sites": [["C", "2a", 0.047, 0, 0.1499], ["C", "2a", 0.0802, 0.6698, 0.1433], ["C", "2a", 0.2082, 0.4273, 0.5659], ["C", "2a", 0.2255, 0.2423, 0.6321], ["C", "2a", 0.2231, 0.027, 0.0843], ["C", "2a", 0.2415, 0.3034, 0.7687], ["C", "2a", 0.3167, 0.7489, 0.6447], ["C", "2a", 0.3313, 0.8714, 0.0369], ["C", "2a", 0.3635, 0.5447, 0.6457], ["H", "2a", 0.0466, 0.6136, 0.8172], ["H", "2a", 0.0874, 0.1519, 0.6099], ["H", "2a", 0.16, 0.7801, 0.6817], ["H", "2a", 0.2443, 0.4204, 0.468], ["H", "2a", 0.2809, 0.164, 0.0649], ["H", "2a", 0.314, 0.7968, 0.5485], ["H", "2a", 0.329, 0.2011, 0.8269], ["H", "2a", 0.3406, 0.5856, 0.0479], ["H", "2a", 0.4535, 0.0548, 0.6511], ["H", "2a", 0.4715, 0.8362, 0.8009], ["H", "2a", 0.472, 0.0222, 0.3828], ["O", "2a", 0.0216, 0.5154, 0.1724], ["O", "2a", 0.3508, 0.4719, 0.7712], ["O", "2a", 0.4243, 0.1675, 0.6008], ["O", "2a", 0.4854, 0.8482, 0.7114], ["O", "2a", 0.4853, 0.8788, 0.9671], ["N", "2a", 0.0284, 0.3285, 0.824], ["N", "2a", 0.2563, 0.7012, 0.0733], ["F", "2a", -0.0043, 0.4935, 0.5737]], "relaxed_in": "r²SCAN+rVV10", "before_relaxation": {"source": "a measured one from the Crystallography Open Database", "space_group": "P2_1", "cell": {"a": 6.301, "b": 7.337, "c": 10.899, "beta": 92.28}, "sites": [["C", "2a", 0.0514, 0, 0.15], ["C", "2a", 0.079, 0.6721, 0.1429], ["C", "2a", 0.2133, 0.4285, 0.5673], ["C", "2a", 0.2249, 0.246, 0.6336], ["C", "2a", 0.2259, 0.025, 0.0851], ["C", "2a", 0.2377, 0.3055, 0.7688], ["C", "2a", 0.3151, 0.7471, 0.6451], ["C", "2a", 0.3332, 0.869, 0.0375], ["C", "2a", 0.3624, 0.5451, 0.6469], ["H", "2a", 0.0214, 0.604, 0.8212], ["H", "2a", 0.1013, 0.1646, 0.613], ["H", "2a", 0.1782, 0.7697, 0.684], ["H", "2a", 0.2605, 0.4191, 0.4809], ["H", "2a", 0.2778, 0.1443, 0.0708], ["H", "2a", 0.3016, 0.7899, 0.559], ["H", "2a", 0.3226, 0.2143, 0.8181], ["H", "2a", 0.3262, 0.6047, 0.0504], ["H", "2a", 0.44, 0.0681, 0.6435], ["H", "2a", 0.464, 0.8382, 0.784], ["H", "2a", 0.4889, 0.0257, 0.3793], ["O", "2a", 0.0186, 0.5201, 0.1706], ["O", "2a", 0.3445, 0.4743, 0.7714], ["O", "2a", 0.4223, 0.1706, 0.6024], ["O", "2a", 0.4803, 0.8474, 0.7092], ["O", "2a", 0.4859, 0.8764, 0.9685], ["N", "2a", 0.0259, 0.3297, 0.8236], ["N", "2a", 0.2562, 0.7018, 0.0736], ["F", "2a", 0.004, 0.4952, 0.5727]]}}, "values": {"formation_energy_eV_per_atom": -0.498, "energy_above_hull_meV_per_atom": 245, "cohesive_energy_eV_per_atom": 4.78, "band_gap_eV": 3.72, "gap_is_direct": true, "least_direct_gap_eV": 3.72, "density_g_per_cm3": 1.7, "volume_Å3_per_atom": 8.61, "magnetic_order": "none", "covalent_groups_of_non_metals_per_formula_unit": {"C9H11FN2O5": 1}, "dimensions_of_bonding": 0, "is_polar": true, "nearest_neighbours_Å": {"H–O": 0.98, "H–N": 1.03, "C–H": 1.08, "C–O": 1.22, "C–N": 1.36, "C–F": 1.41}, "neighbours": {"C1": "1 H at 1.08 Å, 1 C at 1.35 Å and 1 N at 1.36 Å (C–C–N 123°)", "C2": "1 O at 1.22 Å and 2 N at 1.38 and 1.39 Å", "C3": "1 H at 1.09 Å, 1 F at 1.41 Å and 2 C at 1.51 and 1.52 Å", "C4 and C9": "1 H at 1.09 Å, 1 O at 1.40 to 1.46 Å and 2 C at 1.51 to 1.53 Å", "C5": "1 H at 1.08 Å and 2 C at 1.35 and 1.42 Å (C–C–C 119°)", "C6": "1 H at 1.09 Å, 1 O at 1.39 Å, 1 N at 1.49 Å and 1 C at 1.53 Å", "C7": "2 H at 1.09 Å (108° apart), 1 O at 1.43 Å and 1 C at 1.51 Å (O–C–C 111°)", "C8": "1 O at 1.25 Å, 1 N at 1.38 Å and 1 C at 1.42 Å", "H1, H2, H3, H4, H5, H6, H7 and H11": "1 C at 1.08 to 1.09 Å", "H8": "1 N at 1.03 Å, facing 1 O at 1.86 Å (N–H···O 169°)", "H9": "1 O at 0.99 Å, facing 1 O at 1.64 Å (O–H···O 169°)", "H10": "1 O at 0.98 Å, facing 1 O at 1.81 Å (O–H···O 163°)", "O1 and O5": "1 C at 1.22 to 1.25 Å", "O2": "2 C at 1.39 and 1.46 Å (111° apart)", "O3 and O4": "1 H at 0.98 to 0.99 Å and 1 C at 1.40 to 1.43 Å", "N1": "3 C (1 at 1.36, 1 at 1.39 and 1 at 1.49 Å)", "N2": "1 H at 1.03 Å and 2 C at 1.38 Å (C–N–C 126°)", "F": "1 C at 1.41 Å"}, "lowest_mixture_of_other_formulas": [{"formula": "NH4HCO3", "space_group": "Pccn", "share_of_atoms": 0.536, "formation_energy_eV_per_atom": -0.965, "structure_is_from": "the Materials Project"}, {"formula": "C", "share_of_atoms": 0.268}, {"formula": "NH4HF2", "space_group": "Pmna", "share_of_atoms": 0.143, "formation_energy_eV_per_atom": -1.183, "structure_is_from": "the Materials Project"}, {"formula": "H2O", "space_group": "R-3", "share_of_atoms": 0.054, "formation_energy_eV_per_atom": -1.067, "structure_is_from": "the Materials Project"}], "energy_above_that_mixture_meV_per_atom": 245}, "measured": ["Measured at 100 K: a = 6.301 Å, b = 7.337 Å, c = 10.899 Å and β = 92.28° (Erande et al., Organic & biomolecular chemistry, 2013; COD 7152770). The relaxed volume is 4.2% smaller. In the measured cell, the relaxed fractional coordinates put every atom but H within 0.06 Å of its measured place, and every H within 0.19 Å. A measured place of H is often rough, above all where it was found with X-rays, which hardly see H and put it too near the atom that it is bonded to."], "notes_on_the_results": {"notes": ["DFT reaches this structure both by itself and after a learned potential has taken the relaxation's first steps. No distortion of lower symmetry was looked for, except any that an order of spins or orbitals brings, so the crystal may be unstable against one.", "The strongest bonds, judged by their lengths, form separate C₉H₁₁O₅N₂F groups, and the shortest contact between those is H–O at 1.64 Å. Between atoms other than H it is O–O at 2.62 Å.", "No moments survive from a start with parallel spins.", "The band gap is direct, at the zone-boundary point k = (0.5, 0, 0). The conduction bands are as low at the zone-boundary point k = (0.5, 0, −0.5), to within 0.01 eV. Here k is in the reciprocal axes of the conventional cell."]}, "run_times": {"relaxation_and_ground_state": ["The learned potential PET-MAD, first guess at the structure, which DFT may not use (56 atoms): 38 s on 4 vCPUs (AMD EPYC).", "r²SCAN+rVV10 single point, 2 runs (56 atoms, 24 k-points, spin-polarised): 11 to 23 s each on 16 vCPUs.", "r²SCAN+rVV10 relaxation, 5 runs (56 atoms): from 16 s (18 k-points, 11 steps) to 93 s (24 k-points, 16 steps) on 16 vCPUs, summing to 3.2 min.", "r²SCAN+rVV10 single point with band energies, 3 runs (56 atoms, 24 k-points): from 21 s (bands at 20 k-points) to 46 s (bands at 74 k-points) on 16 vCPUs (Intel Xeon), summing to 1.7 min.", "Together these used 90 vCPU-minutes."]}}